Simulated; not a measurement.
{"formula": "Y6AsP2Te3", "space_group": "C2/m", "property": "surface energy and work function", "of": {"face": "(1 3 1)", "termination": "3 Y, with AsP2Te3 at 0.15 Å beneath it as cut"}, "method": {"name": "r²SCAN+rVV10 on a slab", "program": "dft", "known_error": "In our r²SCAN tests, work functions were 0.2 eV too low on average and up to 0.7 (37 faces of 16 crystals), and five elements' mean surface energies within 21% of measurement; compounds' are untested."}, "notes": ["The surface stress is rough: in our test on one face of a metal, it went from 0.8 to 1.9 N/m with the mesh and the thickness.", "The cut breaks 5.7 Y–Te (3.10 to 3.14 Å), 3.8 Y–P (2.80 Å) and 1.9 Y–As (2.85 Å) bonds per nm², for the two new faces together.", "The slab is bare and stoichiometric. A learned potential (PET-OMat) chose its cut and starting positions, from which r²SCAN+rVV10 relaxed it. A reconstruction may have been missed, and no other thickness was tried.", "The values leave out spin–orbit coupling."], "values": {"surface_energy_J_per_m2": 0.78, "work_function_eV": 3.07, "tensile_surface_stress_averaged_over_directions_N_per_m": 1.3, "outer_atoms_move_out_from_slab_middle_A": {"Y": -0.23}}, "structure": {"cell": {"a": 7.163, "b": 12.401, "c": 7.423, "beta": 108.79}, "sites": [["Y", "4i", 0.2683, 0, 0.7877], ["Y", "8j", 0.241, 0.1695, 0.2133], ["As", "2a", 0, 0, 0], ["P", "4g", 0, 0.3331, 0], ["Te", "2d", 0, 0.5, 0.5], ["Te", "4h", 0, 0.165, 0.5]], "relaxed_in": "r²SCAN+rVV10", "starting_structure": "a calculated one from the Alexandria database", "slab": {"atoms": 48, "thickness_A": 11.8, "surface_cell": {"a": 9.45, "b": 11.86, "gamma": 70.2}}}, "ground_state": {"method": "r²SCAN+rVV10", "program": "dft", "energy_above_hull_meV_per_atom": 15, "magnetic_order": "none"}, "run_times": {"this_property": ["The learned potential PET-OMat, first guess at the structure, which DFT may not use (12 atoms): 9 s on 4 vCPUs (AMD EPYC).", "The learned potential PET-OMat, screening and relaxations of candidate slabs, 3 runs (at most 112 atoms): from 52 s (1 face) to 3.5 min (17 faces) on 16 vCPUs, summing to 5.2 min.", "r²SCAN+rVV10 relaxation in a fixed cell, 3 runs (48 atoms, cell with vacuum, 4 steps): from 55 s (15 k-points) to 1.7 min (18 k-points) on 16 vCPUs (Intel Xeon), summing to 3.7 min.", "r²SCAN+rVV10 single point, 6 runs: from 45 s (48 atoms, 30 k-points, cell with vacuum) to 1.9 min (24 atoms, 400 k-points) on 16 vCPUs, summing to 8.0 min.", "Together these used 4.5 vCPU-hours.", "These runs were for 3 cuts of its faces together."]}}